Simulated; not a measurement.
{"formula": "CePt5", "space_group": "P6/mmm", "property": "magnetic ground state among collinear orders", "method": {"name": "r²SCAN", "program": "dft", "known_error": "On compounds of Ce, Yb and the actinides in our tests, it told rightly whether a magnet has a net moment or is an antiferromagnet in 29 of 41, and gave moments to 30 of 43 that have no magnetic order."}, "notes": ["The moments are spins alone, and a site's is that within a sphere whose radius is about 0.4 of its atom's shortest bond.", "The values with spin–orbit coupling rest on a further run, with no atom moved and the spins started along c. All the others leave it out. A small change in Ce's spin doesn't show that the coupling matters little.", "r²SCAN leaves the 4f electron of trivalent Ce at the Fermi level, which can make an insulator a metal. A partly filled 4f shell has several states in r²SCAN, and a calculation can end in one that is up to 0.1 eV per atom above the lowest.", "r²SCAN can give a metal moments that are too large, or that the real one lacks, and can choose the wrong order.", "The moment on Ce is the spin alone, without the orbital moment, which opposes the spin and is usually larger."], "caution": "Some of these results are doubtful; see the notes after them.", "values": {"magnetic_order": "antiferromagnetic", "kind_of_order_is_decided_in_this_method": true, "net_moment_μB_per_formula_unit": 0.0, "site_moments_μB": {"Ce": [0.87, -0.87]}, "with_spin_orbit": {"sizes_of_spin_moments_μB": {"Ce": 0.83}}, "without_it_on_the_same_k_points": {"sizes_of_spin_moments_μB": {"Ce": 0.86}}, "list_of_orders_from_another_structure_or_filling": [{"order": "the ground state's order (spins opposed in none of the Ce–Ce pairs at 4.41 Å and 2/3 at 5.37 Å)", "energy_meV_per_magnetic_atom": -90}, {"order": "spins opposed in all of the Ce–Ce pairs at 4.41 Å and 2/3 at 5.37 Å", "energy_meV_per_magnetic_atom": -78}, {"order": "parallel spins", "energy_meV_per_magnetic_atom": 0}, {"order": "spins opposed in all of the Ce–Ce pairs at 4.41 Å and none at 5.37 Å", "energy_meV_per_magnetic_atom": 8.8}]}, "structure": {"cell": {"a": 5.383, "c": 4.409}, "sites": [["Ce", "1a", 0, 0, 0], ["Pt", "2c", "1/3", "2/3", 0], ["Pt", "3g", 0.5, 0, 0.5]], "relaxed_in": "r²SCAN", "starting_structure": "a measured one from the Crystallography Open Database"}, "measured": ["The measured magnetic order is antiferromagnetic (quoted by Kemmer et al., Physical Review B, 2014).", "A real order can be non-collinear, or repeat over a longer distance than any of the few arrangements that are calculated."], "ground_state": {"method": "r²SCAN", "program": "dft", "energy_above_hull_meV_per_atom": 0}, "notes_on_the_results": {"notes": ["By their coarse meshes of k-points, the list's energies can be several meV off.", "The runs in the list of orders had another structure, spin state or filling of the orbitals than the ground state, so their energies don't measure the coupling of its spins.", "Learned potentials relaxed some other structures of this formula and put them higher, and DFT didn't calculate them, so one may still be lower.", "Spins are parallel out to 4.41 Å, and opposed in 2/3 of the Ce–Ce pairs at 5.38 Å and in 2/3 at 6.96 Å. The spins form alternating (100) layers, 4.7 Å apart.", "This is the lowest state found from five collinear starts. The list's distances and energies, per Ce, are from rougher runs with fewer k-points, on the structure to which parallel spins first relaxed. With the two compared states relaxed and with the full k-points, this state lies 40 meV per Ce below parallel spins. The list leaves out the state without moments, which lies at +70.", "Parallel spins gain 60 meV per Ce by a distortion that changes the crystal's symmetry, to which an opposed order led, and the comparison allows for that. Much of that gain may come from another filling of the f orbitals, and not from the atoms' moves."]}}